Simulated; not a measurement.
{"formula": "Y4AuSeS2", "space_group": "P2/m", "property": "plasma frequency and Fermi velocity", "method": {"name": "r²SCAN", "program": "The DFT code and BoltzTraP2 26.3.1", "known_error": "In our tests on 28 metals, its plasma frequencies missed the measured ones by 13% in the median and were mostly too high, most of all in the magnets Fe and FeSn, at 1.7 and 2.6 times the measured."}, "notes": ["BoltzTraP2 interpolated the bands from 793 irreducible k-points. The sums over the Fermi surface are at 300 K, without spin–orbit coupling. The plasma frequency is Drude's, unscreened. All electrons are taken to have one mean free path λ, which isn't calculated. Correlations that make electrons heavier are left out."], "structure": {"cell": {"a": 7, "b": 3.942, "c": 7.063, "beta": 108.66}, "sites": [["Y", "2m", 0.2429, 0, 0.7376], ["Y", "2n", 0.25, 0.5, 0.2584], ["Au", "1a", 0, 0, 0], ["Se", "1e", 0.5, 0.5, 0], ["S", "1f", 0, 0.5, 0.5], ["S", "1g", 0.5, 0, 0.5]], "relaxed_in": "r²SCAN", "starting_structure": "a calculated one from the Alexandria database"}, "values": {"plasma_frequency_eV": 3.21, "rms_fermi_velocity_1e5_m_per_s": 4.08, "resistivity_times_mean_free_path_1e-16_ohm_m2": 21.0, "lowest_plasma_frequency_eV": 2.75, "highest_plasma_frequency_eV": 3.6, "resistivity_times_mean_free_path_along_best_axis_1e-16_ohm_m2": 17.4, "resistivity_times_mean_free_path_along_worst_axis_1e-16_ohm_m2": 25.6}, "ground_state": {"method": "r²SCAN", "program": "dft", "energy_above_hull_meV_per_atom": 35, "magnetic_order": "none"}, "notes_on_the_results": {"notes": ["The plasma frequency is 3.60 eV at 15° from [101], 3.21 along b and 2.75 at 14° from [10−1], with a root mean square of 3.21. On their own k-mesh, these sums have 0.55 states per eV and atom at the Fermi level.", "The resistivity times λ is 17.4 × 10⁻¹⁶ Ω m² at 16° from the normal to the bc plane, 21.7 along b and 25.6 at 16° from c, with a harmonic mean of 21.0."]}, "run_times": {"this_property": ["r²SCAN single point with band energies, 5 runs (8 atoms, 240 k-points): from 11 s (bands at 113 k-points) to 20 s (bands at 793 k-points) on 16 vCPUs (AMD EPYC), summing to 80 s.", "BoltzTraP2, band interpolation and Boltzmann transport, 3 runs (8 atoms, 5 bands): from 3 s (113 irreducible k-points) to 4 s (793 irreducible k-points) on 4 vCPUs (AMD EPYC), summing to 10 s.", "Together these used 22 vCPU-minutes."]}}